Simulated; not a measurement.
{"conductor": "Al3Sc (L12)", "space_group": "Pm-3m (221)", "shape": "a free-standing (111) film", "atoms_in_the_bare_cut's_repeat": "Al39Sc13", "cover_on_the_upper_face": "N", "nominal_thickness_nm_at_r²SCAN's_lattice": 3.07, "series": ["The (111) films of Al3Sc (L12), with N on the upper face", "Covers on the 3.07 nm (111) film of Al3Sc (L12)"], "about": "The ballistic conductance counts the channels that are open along the current, with the atoms at rest. It's the most that this perfect periodic structure could pass, with ideal contacts, and isn't a resistivity: a real line conducts far less once it's longer than a mean free path, and roughness can scatter its surface's states most.", "method": "Plane-wave PAW DFT in VASP, in r²SCAN, PBEsol and RPBE, at 450 eV, with the datasets N, Al and Sc_sv, about 13 Å of vacuum and no dipole correction. The structure is r²SCAN's, and in PBEsol and RPBE it's scaled evenly to that method's own bulk volume, without being relaxed again. The self-consistent run, which gives the work function, has a Gaussian smearing of 0.06 eV, and k-points that span 60 Å or more. In its fixed potential we took the bands and their slopes at 73 k-points in r²SCAN. Our own script then continued each level linearly across its cell of that mesh, found the chemical potential at 300 K, and averaged the number of open channels over the electrons' energies. The bulk's values are calculated likewise, along the same direction. The nominal thickness is that of a layer that holds the conductor's atoms at the bulk's mean volume for an atom. The adsorption energy is over the bare film and half of a molecule of N2, at 0 K and with no zero-point energy, so a negative one binds. 1 fΩ m² is 10⁻¹⁵ Ω m², and one quantum is 77.5 µS.", "structure_found_by": "It's a flat cut through the crystal. It keeps r²SCAN's bulk lattice along its plane, in the shortest repeat. PBEsol relaxed all its atoms, both as cut and from a shaken start with no symmetry. The shaken one ended no lower, to within 13 meV, so r²SCAN then relaxed the other. Longer repeats and other packings weren't searched, so it needn't be the lowest form, and a real film might reconstruct or break up. One N atom in each repeat was then set on the upper face at 6 places in turn, and the whole film was shaken and relaxed in PBEsol. Those ended up to 0.38 eV apart, and r²SCAN relaxed the lowest, in any symmetry that it nearly had and that cost it no energy. Other coverages, other orders and starts beneath the face weren't tried. The cover has one atom in each repeat of the bare film, or 3.5 per nm². It's perfectly ordered, so it changes the bands but scatters nothing. Its atoms lie 5.8 Å apart, in rows that are 5.0 Å apart and run at 60° to [10-1] and 30° to [1-21]. r²SCAN's relaxation has 0.1 eV of smearing, and k-points that span 40 Å or more. With those it also tried a start with parallel moments and one with mixed signs. No moment of 0.1 μB stayed that lowers the cell by 3 meV, so the final runs start with no spin.", "tests": "Our sums gave free electrons' exact conductance within 1% in one, two and three dimensions, but they can miscount at a node or a small gap, usually upwards, unless the mesh there is very fine. Several metals' bulk conductances are within about 1% of those that a second code, our DFT code, gave by another method, and CoSi's and CuAl2's within 3%. A finer mesh moved most tested bulks' by at most about 1%. In seven films, of Cu, Ru, Mo, NiAl, MoP, CoSi and NbAs, a cutoff of 600 eV, 5 Å more vacuum, denser k-points or a finer mesh for the bands moved r²SCAN's conductance by at most 1.1%, its excess energy by 0.4% and its work function by 0.03 eV (0.7%). ", "lab_check": "The conductance hasn't been checked against measurements. The work functions missed our check, on 24 clean faces of ten elements, in films of 1.5 nm or more, against Derry, Kern and Worth's recommended values (as arXiv:1902.07811 quotes them). On average r²SCAN's were 0.28 eV (5.9%) off, PBEsol's 0.20 eV (4.2%) and RPBE's 0.41 eV (8.7%), mostly too low, where our mark was 5%. Their changes between faces were 38 to 43% off, against a mark of 35%, though about 89% had the right sign.", "results": {"r²SCAN": {"ballistic_conductance_along": {"[10-1]": {"in_quanta_of_2e2_over_h_per_nm_of_width": 14.0, "per_area_of_the_cross_section_per_fOhm_m2": 0.354, "the_bulk's_per_fOhm_m2": 0.571, "over_the_bulk's": 0.619, "over_the_bare_film's": 0.939, "quanta_with_the_chemical_potential_shifted_by_eV": {"-0.2": 14.0, "-0.1": 13.9, "+0.1": 14.0, "+0.2": 13.5}, "conductivity_over_the_bulk's_if_all_states_had_one_lifetime": 0.392}, "[1-21]": {"in_quanta_of_2e2_over_h_per_nm_of_width": 13.6, "per_area_of_the_cross_section_per_fOhm_m2": 0.345, "the_bulk's_per_fOhm_m2": 0.562, "over_the_bulk's": 0.613, "over_the_bare_film's": 0.942, "quanta_with_the_chemical_potential_shifted_by_eV": {"-0.2": 14.2, "-0.1": 13.8, "+0.1": 13.3, "+0.2": 13.0}, "conductivity_over_the_bulk's_if_all_states_had_one_lifetime": 0.42}}, "density_of_states_at_the_chemical_potential_per_eV_and_atom_of_the_conductor": 0.306, "the_bulk's_density_of_states": 0.291, "mean_of_the_two_faces'_work_functions_eV": 4.55, "adsorption_energy_eV_per_atom": -1.4}, "PBEsol": {"lengths_scaled_by": 0.9967, "ballistic_conductance_along": {"[10-1]": {"in_quanta_of_2e2_over_h_per_nm_of_width": 14.1, "per_area_of_the_cross_section_per_fOhm_m2": 0.357, "the_bulk's_per_fOhm_m2": 0.576, "over_the_bulk's": 0.62, "over_the_bare_film's": 0.937, "quanta_with_the_chemical_potential_shifted_by_eV": {"-0.2": 14.3, "-0.1": 14.1, "+0.1": 14.0, "+0.2": 14.0}, "conductivity_over_the_bulk's_if_all_states_had_one_lifetime": 0.394}, "[1-21]": {"in_quanta_of_2e2_over_h_per_nm_of_width": 13.8, "per_area_of_the_cross_section_per_fOhm_m2": 0.349, "the_bulk's_per_fOhm_m2": 0.567, "over_the_bulk's": 0.616, "over_the_bare_film's": 0.945, "quanta_with_the_chemical_potential_shifted_by_eV": {"-0.2": 14.4, "-0.1": 14.0, "+0.1": 13.3, "+0.2": 13.5}, "conductivity_over_the_bulk's_if_all_states_had_one_lifetime": 0.424}}, "density_of_states_at_the_chemical_potential_per_eV_and_atom_of_the_conductor": 0.33, "the_bulk's_density_of_states": 0.31, "mean_of_the_two_faces'_work_functions_eV": 4.53, "adsorption_energy_eV_per_atom": -1.3}, "RPBE": {"lengths_scaled_by": 1.0122, "ballistic_conductance_along": {"[10-1]": {"in_quanta_of_2e2_over_h_per_nm_of_width": 13.9, "per_area_of_the_cross_section_per_fOhm_m2": 0.346, "the_bulk's_per_fOhm_m2": 0.562, "over_the_bulk's": 0.617, "over_the_bare_film's": 0.92, "quanta_with_the_chemical_potential_shifted_by_eV": {"-0.2": 14.3, "-0.1": 13.8, "+0.1": 13.9, "+0.2": 14.0}, "conductivity_over_the_bulk's_if_all_states_had_one_lifetime": 0.4}, "[1-21]": {"in_quanta_of_2e2_over_h_per_nm_of_width": 13.6, "per_area_of_the_cross_section_per_fOhm_m2": 0.341, "the_bulk's_per_fOhm_m2": 0.556, "over_the_bulk's": 0.612, "over_the_bare_film's": 0.933, "quanta_with_the_chemical_potential_shifted_by_eV": {"-0.2": 14.4, "-0.1": 13.7, "+0.1": 13.3, "+0.2": 13.4}, "conductivity_over_the_bulk's_if_all_states_had_one_lifetime": 0.427}}, "density_of_states_at_the_chemical_potential_per_eV_and_atom_of_the_conductor": 0.335, "the_bulk's_density_of_states": 0.328, "mean_of_the_two_faces'_work_functions_eV": 4.37, "adsorption_energy_eV_per_atom": -0.92}}, "agreement_on_the_conductance_per_area": {"[10-1]": {"range_across_methods_as_percent_of_their_mean": 3, "it_is": "below the bulk's in every method"}, "[1-21]": {"range_across_methods_as_percent_of_their_mean": 2, "it_is": "below the bulk's in every method"}}, "inside_the_film": {"about": "In r²SCAN. The shares of the conductance along [10-1] weigh each state by its projections on the atoms' spheres, which favour d orbitals.", "layers": 13, "spacings_of_the_top_layers_in_the_bulk_and_here_A": [[2.359, 2.543], [2.359, 2.381], [2.359, 2.367]], "the_cover": {"atoms_per_nm2": 3.5, "height_over_the_conductor's_highest_atom_A": 0.62, "bonds_within_1.25_times_its_shortest_A": {"Al": [1.82, 1.82], "Sc": [1.98]}, "percent_of_the_conductance": 1.2}, "percent_of_the_conductance_by_layer_from_the_top": [["Al3Sc", 5.4], ["Al3Sc", 7.3], ["Al3Sc", 7.0], ["Al3Sc", 7.1], ["Al3Sc", 8.4], ["Al3Sc", 8.4], ["Al3Sc", 8.0], ["Al3Sc", 8.1], ["Al3Sc", 7.9], ["Al3Sc", 6.7], ["Al3Sc", 6.5], ["Al3Sc", 8.4], ["Al3Sc", 9.5]], "surface_states": {"about": "States with over three quarters of their weight within 5 Å of the outermost atoms. We haven't tested which of them are topological.", "percent_of_the_conductance": 5, "percent_of_the_atoms_that_lie_there": 40}}, "structure_in_r²SCAN": {"repeat_A": [[5.7793, 0.0, 0.0], [2.8897, 5.0051, 0.0]], "currents'_directions": {"[10-1]": [1.0, 0.0, 0.0], "[1-21]": [0.0, -1.0, 0.0]}, "atoms_A": [["Al", 4.385, 2.494, 7.36], ["Al", 2.966, 0.033, 7.357], ["Al", 1.547, 2.494, 7.36], ["Sc", 0.076, 0.006, 7.52], ["Al", 1.547, 0.856, 9.803], ["Al", 2.966, 3.313, 9.804], ["Al", 4.385, 0.856, 9.803], ["Sc", 5.856, 3.343, 9.876], ["Al", 7.303, 4.179, 12.208], ["Al", 5.856, 1.674, 12.209], ["Al", 4.409, 4.179, 12.208], ["Sc", 2.966, 1.676, 12.21], ["Al", 4.414, 2.512, 14.571], ["Al", 2.966, 0.004, 14.572], ["Al", 1.518, 2.512, 14.571], ["Sc", 0.076, 0.007, 14.584], ["Al", 1.522, 0.842, 16.936], ["Al", 2.966, 3.343, 16.937], ["Al", 4.41, 0.842, 16.936], ["Sc", 5.856, 3.344, 16.943], ["Al", 7.299, 4.177, 19.304], ["Al", 5.856, 1.675, 19.303], ["Al", 4.412, 4.177, 19.304], ["Sc", 2.966, 1.675, 19.301], ["Al", 4.411, 2.509, 21.663], ["Al", 2.966, 0.007, 21.664], ["Al", 1.521, 2.509, 21.663], ["Sc", 0.076, 0.007, 21.667], ["Al", 1.521, 0.841, 24.027], ["Al", 2.966, 3.341, 24.025], ["Al", 4.412, 0.841, 24.027], ["Sc", 5.856, 3.344, 24.025], ["Al", 7.302, 4.177, 26.39], ["Al", 5.856, 1.678, 26.392], ["Al", 4.41, 4.177, 26.39], ["Sc", 2.966, 1.674, 26.386], ["Al", 4.414, 2.508, 28.752], ["Al", 2.966, 0.005, 28.747], ["Al", 1.518, 2.508, 28.752], ["Sc", 0.076, 0.005, 28.753], ["Al", 1.522, 0.844, 31.122], ["Al", 2.966, 3.352, 31.124], ["Al", 4.41, 0.844, 31.122], ["Sc", 5.856, 3.349, 31.103], ["Al", 7.283, 4.167, 33.54], ["Al", 5.856, 1.684, 33.434], ["Al", 4.428, 4.167, 33.54], ["Sc", 2.966, 1.686, 33.482], ["Al", 4.344, 2.697, 36.237], ["Al", 2.966, 0.0, 35.795], ["Al", 1.588, 2.697, 36.237], ["Sc", 0.076, 0.169, 35.897], ["N", 0.076, 1.895, 36.861]]}, "run_times": ["r²SCAN relaxation of a bulk crystal, in VASP (4 atoms): 21 s on 16 vCPUs (AMD EPYC).", "r²SCAN bands of a bulk crystal, in VASP (4 atoms): 249 s on 32 vCPUs (Intel Xeon).", "PBEsol relaxation of a bulk crystal, in VASP, 2 runs (4 atoms): 11 to 19 s each on 16 vCPUs (AMD EPYC).", "PBEsol bands of a bulk crystal, in VASP (4 atoms): 132 s on 32 vCPUs (AMD EPYC).", "RPBE relaxation of a bulk crystal, in VASP, 2 runs (4 atoms): 11 to 17 s each on 16 vCPUs (AMD EPYC).", "RPBE bands of a bulk crystal, in VASP (4 atoms): 50 s on 32 vCPUs (AMD EPYC).", "PBEsol relaxation of a film, in VASP, 9 runs (52 to 53 atoms): 867 to 6,843 s each on 32 vCPUs (AMD EPYC, Intel Xeon).", "r²SCAN relaxation of a film, in VASP, 2 runs (52 to 53 atoms): 4,124 to 10,460 s each on 32 vCPUs (AMD EPYC).", "r²SCAN single point of a film, in VASP, 5 runs (52 to 53 atoms): 1,264 to 6,264 s each on 32 vCPUs (AMD EPYC, Intel Xeon).", "r²SCAN bands of a film, in VASP, 2 runs (52 to 53 atoms): 5,364 to 9,479 s each on 32 vCPUs (AMD EPYC).", "r²SCAN single point of a bulk crystal, in VASP (4 atoms): 198 s on 16 vCPUs (AMD EPYC).", "PBEsol bands of a film, in VASP, 2 runs (52 to 53 atoms): 1,840 to 5,037 s each on 32 vCPUs (AMD EPYC, Intel Xeon).", "PBEsol single point of a bulk crystal, in VASP (4 atoms): 56 s on 16 vCPUs (AMD EPYC).", "RPBE bands of a film, in VASP, 2 runs (52 to 53 atoms): 2,154 to 5,330 s each on 32 vCPUs (AMD EPYC).", "RPBE single point of a bulk crystal, in VASP (4 atoms): 57 s on 16 vCPUs (Intel Xeon).", "PBEsol relaxation of a film, in VASP, which ended unfinished, 2 runs (53 atoms): 9,899 to 11,881 s each on 32 vCPUs (AMD EPYC, Intel Xeon).", "r²SCAN relaxation of a molecule, in VASP, 2 runs (2 atoms): 21 to 35 s each on 16 vCPUs (AMD EPYC).", "r²SCAN single point of a molecule, in VASP (2 atoms): 20 s on 16 vCPUs (AMD EPYC).", "PBEsol single point of a film, in VASP (52 atoms): 832 s on 32 vCPUs (AMD EPYC).", "PBEsol relaxation of a molecule, in VASP, 2 runs (2 atoms): 8 to 25 s each on 16 vCPUs (AMD EPYC, Intel Xeon).", "PBEsol single point of a molecule, in VASP (2 atoms): 11 s on 16 vCPUs (AMD EPYC).", "RPBE single point of a film, in VASP (52 atoms): 769 s on 32 vCPUs (AMD EPYC).", "RPBE relaxation of a molecule, in VASP, 2 runs (2 atoms): 7 to 18 s each on 16 vCPUs (AMD EPYC, Intel Xeon).", "RPBE single point of a molecule, in VASP (2 atoms): 19 s on 16 vCPUs (AMD EPYC)."]}